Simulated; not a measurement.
{"formula": "KBeSnCl5", "space_group": "C2/c", "property": "Bader charges", "method": {"name": "r²SCAN+rVV10, with Bader's analysis of the density", "program": "our DFT code", "known_error": "In our tests on over 100 crystals, our DFT code's and VASP's mean charges of an element differed by 0.01 e in the median, and by about 0.3 e at most, in perchlorates, where our DFT code's match a calculation with all the electrons."}, "notes": ["Sites are numbered by element in the order of the structure's list, and are given only where an element's atoms differ by 0.05 e or more.", "A Bader charge is not an oxidation state: in a salt it's usually smaller, and in an alloy it also counts how the atoms share the space.", "Our own script averages the atoms' charges, and gives any maximum of the density on a bond between two like atoms of a non-metal or metalloid to those atoms.", "The values leave out spin–orbit coupling.", "The remaining notes are on the crystal's structure and ground state.", "The gap of a halide in r²SCAN+rVV10 is typically 25 to 35% too narrow, by our tests."], "values": {"mean_charges_e": {"K": 0.88, "Be": 1.73, "Sn": 1.37, "Cl": -0.79}, "charges_of_unlike_sites_e": {"Cl1": -0.7, "Cl2": -0.82, "Cl3": -0.82}, "mean_basin_volumes_Å3": {"K": 22.5, "Be": 1.9, "Sn": 22.4, "Cl": 34.1}}, "structure": {"cell": {"a": 8.693, "b": 11.708, "c": 9.485, "beta": 113.97}, "sites": [["K", "4e", 0, 0.3632, 0.25], ["Be", "4e", 0, 0.6884, 0.25], ["Sn", "4a", 0, 0, 0], ["Cl", "4e", 0, 0.1089, 0.25], ["Cl", "8f", 0.1265, 0.2141, 0.6548], ["Cl", "8f", 0.1597, 0.4133, 0.9249]], "relaxed_in": "r²SCAN+rVV10", "starting_structure": "a calculated one from the Alexandria database"}, "ground_state": {"method": "r²SCAN+rVV10", "program": "our DFT code", "energy_above_hull_meV_per_atom": 65, "magnetic_order": "none"}, "run_times": {"this_property": ["Our DFT code, r²SCAN+rVV10 single point with Bader charges (16 atoms, 100 k-points): 16 s on 16 vCPUs (Intel Xeon)."]}}